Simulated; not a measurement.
{"property": "XPS core-level shifts at a defect", "host": "monoclinic HfO₂", "formula": "HfO2", "space_group": "P2_1/c", "defect": "Ba on a site of Hf next to an interstitial Cu", "symbol": "Ba_Hf–Cu_i(-3)", "charge": -3, "series": ["Core-level shifts of Ba in monoclinic HfO₂", "Core-level shifts of Cu in monoclinic HfO₂", "Core-level shifts of the host's atoms around a guest on a site of Hf next to an interstitial Cu in monoclinic HfO₂"], "method": "Every value is calculated by DFT, and not measured, in the plane-wave PAW program VASP 6.6.1. The cell has 144 sites, on a lattice from r²SCAN in our DFT code, with one mean-value k-point, a cutoff of 410 eV, a finer grid for the density than usual and the PAW files Ba_sv, Cu, Hf_sv_GW and O. The start is the lowest state of this charge in an earlier search of many sites, shapes and spins, in r²SCAN and HSE06. Its relaxation is in the meta-GGA r²SCAN, as a closed shell. That state's bonds, charges and core levels are used to choose at most three atoms, within 5.5 Å of the defect. On that structure, r²SCAN, the screened hybrid HSE06 and the GGA PBEsol give each one's binding energy as the difference of two total energies (ΔSCF), without and with a whole core hole. Its electron leaves the cell, the valence electrons relax, and the atoms and the other core electrons are held. The hole has no spin, and there is no spin–orbit coupling. Such an energy holds a constant of the PAW file, so only its shift is given, from a reference in the same supercell. Our own code aligns each cell with the perfect one by its far atoms' core levels, and takes out the potential of a charged defect's images, as Kumagai and Oba's point charges (Phys. Rev. B 89, 195205) in the crystal's calculated static permittivity. Bader charges are from critic2, with the smooth valence density summed in the whole density's basins, so they can differ from all-electron ones. The warm-ups start from neutral atoms' density, which in a charged cell draws a harmless warning from VASP's mixer (BRMIX).", "definitions": "A positive shift is to a higher binding energy. It's that between two peaks of one sample, with one Fermi level, in the limit of few defects. A defect that moves the Fermi level also moves all the peaks together, which isn't counted. A charged defect's own potential is counted, with no screening by free carriers or by a nearby defect of the other sign. The initial-state part is from the Kohn–Sham core level in the ground state, and the screening part is the rest, which is negative where the electrons screen the hole better than at the reference. The final state is the one that an SCF with a closed shell reached, and there are no satellites, widths or intensities. Few atoms lie beside a dilute defect, so a shift doesn't show that its peak could be seen. A small v is a vacancy.", "lab_check": "This method missed its lab check, whose mark was a mean miss of 25%. On 36 shifts of a host's atom with one or two known bonds changed, r²SCAN's mean miss was 0.63 eV, or 56% of the measured shifts' mean size (59% in HSE06 and 52% in PBEsol). Of the 34 that were measured at 0.3 eV or more, it gave 33 the right sign and 1 almost no shift, but it gave the smaller shift of Si–H in silicon the wrong sign. All are lines of O, C, Si, Ge or As, so no metal's line was checked, and none was measured at a lone defect in a bulk crystal. They are of the same bond at a surface, at an interface or in a film, where its strain, screening and charge differ. Our shift was too large in 13 of the 14 where our defect was charged (mostly O–H), and too small in 15 of the 22 where it was neutral. On 6 shifts between two forms of a guest, mostly in heavily doped or implanted samples, r²SCAN's mean miss was 2.55 eV (89%), with every sign right. Most of that miss is from two shifts in SiO₂ between forms of opposite charge, which it made about 2.5 times too large.", "known_error": "In our tests in r²SCAN, a cell about twice as large moved 35 shifts at 16 charged defects by a mean 0.02 eV (1.5% of their mean size) and at most 0.08, and 12 shifts at 6 neutral ones by a mean 0.04 eV (6%) and at most 0.15, at a deep defect in silicon. A cutoff of 600 eV with harder PAW files for the light elements moved 20 shifts by a mean 0.01 eV (0.7%). Like atoms' core levels in the perfect cells differ by up to 0.04 eV, and mostly by under 0.01, so a shift of under 0.1 eV means little. Searching 61 defects again, with three times the random moves, found a lower state at 7 of their 183 stable charges (4%).", "lines": [{"line": "Ba 3d", "atom": "Ba1", "which": "the defect's own Ba", "neighbours_in_r²SCAN": "7 O at 2.39 to 2.63 Å and 1 Cu at 2.97 Å", "Bader_charge_in_r²SCAN_e": 1.54, "against": "the line of Ba_Hf(-2) in the same crystal", "shift_eV": {"r²SCAN": -0.05, "HSE06": -0.05, "PBEsol": -0.08}, "agreement_between_methods": "The three methods agree that it's within 0.1 eV of zero. They span 0.03 eV.", "parts_in_r²SCAN_eV": {"initial_state": 0.07, "screening": -0.12}, "alignment_and_images_included_in_r²SCAN_eV": -0.07, "reference_sites_in_r²SCAN": [{"neighbours": "7 O at 2.36 to 2.61 Å", "Bader_charge_e": 1.56}]}, {"line": "Cu 2p", "atom": "Cu2", "which": "the defect's own Cu", "neighbours_in_r²SCAN": "3 O at 1.94 to 2.47 Å and 4 Hf at 2.57 to 2.78 Å", "Bader_charge_in_r²SCAN_e": -0.07, "against": "the line of Cu_Hf(-3) in the same crystal", "shift_eV": {"r²SCAN": 2.1, "HSE06": 2.05, "PBEsol": 1.97}, "agreement_between_methods": "The three methods agree on the sign. They span 0.13 eV, or 6% of their mean size.", "parts_in_r²SCAN_eV": {"initial_state": 2.84, "screening": -0.74}, "alignment_and_images_included_in_r²SCAN_eV": 0.19, "reference_sites_in_r²SCAN": [{"neighbours": "4 O at 1.96 to 2.48 Å", "Bader_charge_e": 0.78}]}, {"line": "O 1s", "atom": "O4", "which": "the O whose bonds the defect changes most, or one of several such, which is on or near a site of its own, 2.0 Å from the nearest part of the defect", "neighbours_in_r²SCAN": "1 Cu at 1.98 Å, 2 Hf at 2.03 to 2.11 Å, 1 O at 2.55 Å and 1 Ba at 2.59 Å", "Bader_charge_in_r²SCAN_e": -1.26, "against": "the line of O on the same kind of site in the perfect crystal", "shift_eV": {"r²SCAN": -1.27, "HSE06": -1.33, "PBEsol": -1.15}, "shift_from_the_mean_line_of_all_its_sites_eV": {"r²SCAN": -1.52, "HSE06": -1.59, "PBEsol": -1.39}, "agreement_between_methods": "The three methods agree on the sign. They span 0.18 eV, or 14% of their mean size.", "parts_in_r²SCAN_eV": {"initial_state": -0.81, "screening": -0.46}, "alignment_and_images_included_in_r²SCAN_eV": -0.45, "reference_sites_in_r²SCAN": [{"share": 0.5, "neighbours": "4 Hf at 2.14 to 2.25 Å", "Bader_charge_e": -1.36, "shift_from_the_mean_eV": 0.24}, {"is_this_atom's": true, "share": 0.5, "neighbours": "3 Hf at 2.04 to 2.14 Å", "Bader_charge_e": -1.3, "shift_from_the_mean_eV": -0.24}]}], "structure_in_r²SCAN": {"shape": "One Ba lies on a 7-fold site of Hf, with 7 O at 2.39 to 2.63 Å and 1 Cu at 2.97 Å. One Cu lies between the sites, with 3 O at 1.94 to 2.47 Å and 4 Hf at 2.57 to 2.78 Å. Those two atoms are 2.97 Å apart.", "largest_force_eV_per_Å": 0.02, "triplet_above_the_closed_shell_at_this_structure_and_k_point_eV": 1.58, "nearest_and_most_shifted_atoms": {"columns": "atom, x, y and z (Å from the defect's middle), Bader charge (e), and initial-state shift (eV; Ba 3d, Cu 2p, Hf 4f and O 1s) from its own site in the perfect crystal, or for one of the defect's own atoms from its reference", "rows": ["Ba1 -0.068 -0.124 -1.478 +1.54 +0.07", "Cu2 0.068 0.124 1.479 -0.07 +2.84", "O3 1.221 1.676 1.310 -1.32 +0.25", "O4 1.069 -1.296 0.532 -1.26 -0.81", "O5 2.186 0.616 -1.220 -1.30 -1.00", "O6 1.033 -2.138 -2.201 -1.27 -1.27", "O7 -1.022 1.404 -3.092 -1.34 -0.90", "O8 -1.824 1.328 2.510 -1.34 -0.78", "O9 -1.491 1.528 -0.152 -1.34 -0.87", "O10 -1.400 -1.454 -3.226 -1.36 -0.94", "Hf11 -1.072 -0.276 3.749 +2.49 -0.91", "Hf12 -0.593 -2.368 1.255 +2.48 -0.90", "Hf13 2.572 0.061 0.706 +2.55 -0.70", "O14 -1.918 -1.567 -0.293 -1.35 -1.10", "O15 0.086 -1.934 3.223 -1.31 -0.51", "O16 0.709 0.779 4.018 -1.31 -0.38", "Hf17 -2.734 0.114 0.825 +2.56 -0.92"]}, "references": {"Ba_Hf(-2)": "One Ba lies on a 7-fold site of Hf, with 7 O at 2.36 to 2.61 Å.", "Cu_Hf(-3)": "One Cu lies 0.73 Å from a 7-fold site of Hf, with 4 O at 1.96 to 2.48 Å."}, "primitive_cell_Å": ["5.1136 0.0000 -0.0068", "0.0000 5.1816 0.0000", "-0.8647 0.0000 5.2237"], "supercell_matrix": [[-1, 2, -1], [1, 2, 1], [2, -1, -1]], "nearest_image_Å": 12.4}, "run_times": ["r²SCAN relaxation in VASP, with core levels and a triplet's single point, 3 runs (144 to 145 atoms): 1,981 to 5,057 s each on 16 vCPUs (AMD EPYC, Intel Xeon).", "r²SCAN relaxation of the perfect cell in VASP, with core levels (144 atoms): 401 s on 16 vCPUs (AMD EPYC).", "r²SCAN single point in VASP, and its Bader charges in critic2, 4 runs (144 to 145 atoms): 417 to 552 s each on 16 vCPUs (AMD EPYC).", "r²SCAN single points without a core hole and with each, in VASP, from a semilocal warm-up, 4 runs (144 to 145 atoms): 358 to 1,360 s each on 16 vCPUs (AMD EPYC, Intel Xeon).", "HSE06 single point without a core hole, in VASP, from a semilocal warm-up, 4 runs (144 to 145 atoms): 1,545 to 1,979 s each on 16 vCPUs (AMD EPYC, Intel Xeon).", "HSE06 single point with a core hole, in VASP, from a semilocal warm-up, 7 runs (144 to 145 atoms): 1,078 to 2,415 s each on 16 vCPUs (AMD EPYC, Intel Xeon).", "PBEsol single points without a core hole and with each, in VASP, from a semilocal warm-up, 4 runs (144 to 145 atoms): 293 to 1,064 s each on 16 vCPUs (AMD EPYC).", "PBEsol single point without a core hole, in VASP, from a semilocal warm-up (144 atoms): 178 s on 16 vCPUs (AMD EPYC)."]}